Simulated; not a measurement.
{"material": "HfO2 with Mg on 3.12% of the cation sites, compensating vacancies on 1.56% of the O sites and uncompensated vacancies on 3.12% of the O sites, stress-free", "series": ["HfO2 with 1 Mg on cation sites, 1 anion vacancy and n uncompensated anion vacancies, in a cell of 32 formula units, stress-free: the number n changes", "Fluorite oxides with 1 Mg on cation sites, 1 anion vacancy and 2 uncompensated anion vacancies, in a cell of 32 formula units, stress-free: the host changes", "HfO2 with 1 X on cation sites, 1 anion vacancy and 2 uncompensated anion vacancies, in a cell of 32 formula units, stress-free: the element X changes"], "method": "Plane-wave PAW DFT in our DFT code, with static nuclei, in a neutral periodic cell of 32 formula units, Hf31MgO61. Structures were searched with the learned potential PET-MAD, which also proposed the steps, and relaxed on r²SCAN+rVV10's forces at the k-point (¼, ¼, ¼). Values in r²SCAN, PBEsol and LDA are each relaxed again in that functional, on its own lattice, and HSE06's are single points on the r²SCAN+rVV10 structures. Energies, gaps and charges are taken on four k-points that include Γ, after a search for lower electronic states, which also tries spin in the main method, and in the others if the gap is narrow. A gap is between the last filled and the first empty level there, a defect's included. The smooth cutoff is centred at 570 eV, or 510 eV in HSE06. The cell's edges are free and its angles held, but for the monoclinic phase's own. The polar phase's long axis is a, its polar and spacer layers alternate along b, and its polar axis is c. Space groups are those of the pure oxides. Each phase was tested for a plateau by relaxing its atoms further, towards 0.001 eV/Å, and then its cell if they moved, and any fall of over 0.5 meV per formula unit was kept. The cations are in one fixed quasi-random arrangement. Coordinations are Hoppe's effective ones, with their weighted bond lengths. PET-MAD tried each compensating vacancy or guest anion on each site in turn, separately in each stress-free phase. Uncompensated vacancies were put in one at a time, and r²SCAN+rVV10 tried each on every distinct site of each stress-free phase. The search for the tetragonal phase leans against forms in which Hf and Zr lose their eighth bond, and of two searches for a sevenfold phase, one that keeps it whole is preferred to one that half collapses. Two cells' levels are lined up by the mean electrostatic potential at their O atoms. There is no vibrational, surface or interface energy.", "known_errors": ["The checks against measurements give mean differences, for r²SCAN+rVV10 unless another method is named. Our marks were set beforehand. A value's is in brackets, and changes between compositions or stresses have to be within 50% of their size, with 80% going the right way.", "The polar phase's lattice constants, against measured ones of HfO2 with Ce, Y or Zr and of ZrO2: 0.6% off on 16 values (mark 1%). This met our marks.", "The HSE06 gap, against a film of Hf0.5Zr0.5O2: 6% too high on 1 value (mark 10%). This met our marks.", "The tetragonal phase's energy over the monoclinic's at 0 K, against the heats of that change in hot HfO2 and ZrO2: 28% too high on 2 values (mark 30%); the change is 98% off. This missed our marks.", "Whether the dopants with which one lab found a high remanent polarisation (Y, La, Sr, Ba, Nd, Sm and Er) favour polar over monoclinic HfO2, at 6.25%, more than those with a low one (Al, Ga, In, Mg, Co and Ni): 42 of 42 pairs go the right way. This met our marks. The order within either group wasn't tested.", "Which way HfO2's phases move with more Y, Sr, Ba, Mg or Ce, against experiment: 5 of 6 go the right way. This met our marks. The wrong one is Mg's.", "Other dopants weren't checked, nor the effects of vacancies or strain.", "VASP's r²SCAN+rVV10 differs by 6% on 23 energies (of 36 meV per formula unit on average).", "In undoped crystals, on 33 energies (of 47 meV per formula unit on average), the differences from the RPA are 6% for r²SCAN+rVV10, 33% for r²SCAN, 13% for PBEsol, 35% for LDA and 50% for HSE06.", "A doped cell's stress-free phases are searched twice, the second time harder. So a lower form may remain.", "Another quasi-random arrangement of the dopants changed 84 energies between phases by 24% on average, and 28 meV per formula unit at most."], "doubts": ["Some of these results are doubtful; see the notes after them."], "energy_over_the_polar_phase_meV_per_formula_unit": {"monoclinic (P2₁/c)": {"r²SCAN+rVV10": -32.4, "r²SCAN": -47.7, "PBEsol": -46.1, "LDA": -36.2, "HSE06": -55.4, "methods_agree_on_the_sign": "yes"}, "antipolar orthorhombic (Pbca)": {"r²SCAN+rVV10": -14.7, "r²SCAN": -10.6, "PBEsol": -12.7, "LDA": -14.9, "HSE06": -7.8, "methods_agree_on_the_sign": "yes"}, "tetragonal (P4₂/nmc)": {"r²SCAN+rVV10": 46.8, "r²SCAN": 47.4, "PBEsol": 42.4, "LDA": 37.5, "HSE06": 43.9, "methods_agree_on_the_sign": "yes"}, "non-polar orthorhombic (Pbcn)": {"r²SCAN+rVV10": 94.2, "r²SCAN": 54.2, "PBEsol": 92.4, "HSE06": 33.4, "methods_agree_on_the_sign": "yes among these, but there is no value in LDA"}}, "lowest_of_these": {"r²SCAN+rVV10": "monoclinic", "r²SCAN": "monoclinic", "PBEsol": "monoclinic", "LDA": "monoclinic", "HSE06": "monoclinic"}, "changes": {"from": "HfO2 with Mg on 3.12% of the cation sites and compensating vacancies on 1.56% of the O sites, stress-free", "the monoclinic (P2₁/c) phase's energy over the polar phase's, in meV per formula unit": {"r²SCAN+rVV10": 13.0, "r²SCAN": 14.3, "PBEsol": 14.3, "LDA": 13.3, "HSE06": 14.9, "methods_agree_on_the_sign": "yes"}, "the antipolar orthorhombic (Pbca) phase's energy over the polar phase's, in meV per formula unit": {"r²SCAN+rVV10": 1.6, "r²SCAN": 2.2, "PBEsol": 0.8, "LDA": 0.3, "HSE06": 2.6, "methods_agree_on_the_sign": "too close to tell"}, "the tetragonal (P4₂/nmc) phase's energy over the polar phase's, in meV per formula unit": {"r²SCAN+rVV10": -14.0, "PBEsol": -13.7, "LDA": -11.6, "HSE06": -13.0, "methods_agree_on_the_sign": "yes among these, but there is no value in r²SCAN", "note": "The other case's record lists a doubt on this."}, "the non-polar orthorhombic (Pbcn) phase's energy over the polar phase's, in meV per formula unit": {"r²SCAN+rVV10": 15.4, "r²SCAN": 18.8, "PBEsol": 17.8, "HSE06": 20.9, "methods_agree_on_the_sign": "yes among these, but there is no value in LDA"}, "the polar phase's gap, in eV": {"r²SCAN+rVV10": -2.36, "r²SCAN": -2.4, "PBEsol": -2.23, "LDA": -2.26, "HSE06": -2.9, "methods_agree_on_the_sign": "yes"}, "the polar phase's last filled and first empty levels, in eV": {"HSE06": [2.86, -0.04]}}, "phases": {"polar orthorhombic (Pca2₁)": {"search": "The last vacancy had 62 distinct sites, and r²SCAN+rVV10 refined 6.", "r²SCAN+rVV10": {"a_b_c_A": [5.221, 5.01, 5.04], "volume_per_cation_site_A3": 32.96, "by_element": {"Mg": {"coordination": 5.6, "bond_A": 2.105, "bader_charge_e": 1.77}, "Hf": {"coordination": 6.5, "bond_A": 2.124, "bader_charge_e": 2.65}, "O": {"coordination": 3.4, "bond_A": 2.124, "bader_charge_e": -1.37}}, "mean_anion_shifts_from_fluorite_A": {"tetragonal_along_a": 0.353, "polar_along_c": 0.279, "antipolar_along_c": 0.285}, "rms_shift_from_the_pure_phase_A": 0.08}, "r²SCAN": {"a_b_c_A": [5.237, 5.023, 5.055]}, "PBEsol": {"a_b_c_A": [5.219, 5.01, 5.038]}, "LDA": {"a_b_c_A": [5.172, 4.969, 4.993]}, "gap_eV": {"r²SCAN+rVV10": 1.83, "r²SCAN": 1.88, "PBEsol": 1.54, "LDA": 1.46, "HSE06": 2.47}, "lowest_sites_found": [{"what": "anion vacancy", "bonded_sites": ["Hf", "Hf", "Hf", "Hf"], "nearest_dopant_A": 5.6, "nearest_vacancy_A": 4.2}, {"what": "anion vacancy", "bonded_sites": ["Hf", "Hf", "Hf", "Hf"], "nearest_dopant_A": 5.7, "nearest_vacancy_A": 3.9}, {"what": "anion vacancy", "bonded_sites": ["Hf", "Hf", "Mg"], "nearest_dopant_A": 2.0, "nearest_vacancy_A": 3.9}]}, "monoclinic (P2₁/c)": {"search": "The last vacancy had 62 distinct sites, and r²SCAN+rVV10 refined 6.", "r²SCAN+rVV10": {"a_b_c_A": [5.244, 5.089, 5.171], "angles_deg": [90.0, 90.0, 99.2], "volume_per_cation_site_A3": 34.05, "by_element": {"Mg": {"coordination": 5.8, "bond_A": 2.113, "bader_charge_e": 1.77}, "Hf": {"coordination": 6.5, "bond_A": 2.121, "bader_charge_e": 2.64}, "O": {"coordination": 3.4, "bond_A": 2.122, "bader_charge_e": -1.37}}}, "r²SCAN": {"a_b_c_A": [5.274, 5.111, 5.171], "angles_deg": [90.0, 90.0, 99.4]}, "PBEsol": {"a_b_c_A": [5.251, 5.093, 5.166], "angles_deg": [90.0, 90.0, 99.5]}, "LDA": {"a_b_c_A": [5.197, 5.046, 5.13], "angles_deg": [90.0, 90.0, 99.4]}, "gap_eV": {"r²SCAN+rVV10": 1.27, "r²SCAN": 1.27, "PBEsol": 1.01, "LDA": 0.94, "HSE06": 1.81}, "last_filled_and_first_empty_levels'_shifts_from_the_polar_phase_eV": {"HSE06": [0.73, 0.07]}, "lowest_sites_found": [{"what": "anion vacancy", "bonded_sites": ["Hf", "Hf", "Hf"], "nearest_dopant_A": 5.4, "nearest_vacancy_A": 2.5}, {"what": "anion vacancy", "bonded_sites": ["Hf", "Hf", "Hf", "Hf"], "nearest_dopant_A": 5.9, "nearest_vacancy_A": 2.5}, {"what": "anion vacancy", "bonded_sites": ["Hf", "Hf", "Mg"], "nearest_dopant_A": 2.1, "nearest_vacancy_A": 4.2}]}, "antipolar orthorhombic (Pbca)": {"search": "The last vacancy had 62 distinct sites, and r²SCAN+rVV10 refined 6.", "r²SCAN+rVV10": {"a_b_c_A": [5.206, 4.986, 5.039], "volume_per_cation_site_A3": 32.7, "by_element": {"Mg": {"coordination": 5.9, "bond_A": 2.124, "bader_charge_e": 1.77}, "Hf": {"coordination": 6.5, "bond_A": 2.126, "bader_charge_e": 2.64}, "O": {"coordination": 3.4, "bond_A": 2.126, "bader_charge_e": -1.37}}}, "r²SCAN": {"a_b_c_A": [5.216, 5.001, 5.055]}, "PBEsol": {"a_b_c_A": [5.205, 4.985, 5.038]}, "LDA": {"a_b_c_A": [5.164, 4.942, 4.992]}, "gap_eV": {"r²SCAN+rVV10": 1.91, "r²SCAN": 1.96, "PBEsol": 1.61, "LDA": 1.55, "HSE06": 2.54}, "last_filled_and_first_empty_levels'_shifts_from_the_polar_phase_eV": {"HSE06": [-0.16, -0.09]}, "lowest_sites_found": [{"what": "anion vacancy", "bonded_sites": ["Hf", "Hf", "Hf", "Hf"], "nearest_dopant_A": 5.4, "nearest_vacancy_A": 4.2}, {"what": "anion vacancy", "bonded_sites": ["Hf", "Hf", "Hf", "Hf"], "nearest_dopant_A": 5.6, "nearest_vacancy_A": 4.2}, {"what": "anion vacancy", "bonded_sites": ["Hf", "Hf", "Mg"], "nearest_dopant_A": 2.0, "nearest_vacancy_A": 4.2}]}, "tetragonal (P4₂/nmc)": {"search": "The last vacancy had 62 distinct sites, and r²SCAN+rVV10 refined 6.", "r²SCAN+rVV10": {"a_b_c_A": [5.15, 5.045, 5.057], "volume_per_cation_site_A3": 32.85, "by_element": {"Mg": {"coordination": 4.9, "bond_A": 2.076, "bader_charge_e": 1.77}, "Hf": {"coordination": 6.4, "bond_A": 2.13, "bader_charge_e": 2.65}, "O": {"coordination": 3.4, "bond_A": 2.13, "bader_charge_e": -1.38}}, "rms_shift_from_the_pure_phase_A": 0.27, "share_of_Hf_and_Zr_with_eight_bonds_of_those_that_vacancies_allow": 0.36}, "r²SCAN": {"a_b_c_A": [5.173, 5.058, 5.072]}, "PBEsol": {"a_b_c_A": [5.143, 5.045, 5.06]}, "LDA": {"a_b_c_A": [5.086, 5.003, 5.013]}, "gap_eV": {"r²SCAN+rVV10": 1.57, "r²SCAN": 1.63, "PBEsol": 1.27, "LDA": 1.13, "HSE06": 2.21}, "last_filled_and_first_empty_levels'_shifts_from_the_polar_phase_eV": {"HSE06": [0.43, 0.17]}, "lowest_sites_found": [{"what": "anion vacancy", "bonded_sites": ["Hf", "Hf", "Hf", "Hf"], "nearest_dopant_A": 6.8, "nearest_vacancy_A": 6.3}, {"what": "anion vacancy", "bonded_sites": ["Hf", "Hf", "Hf", "Mg"], "nearest_dopant_A": 2.1, "nearest_vacancy_A": 3.6}, {"what": "anion vacancy", "bonded_sites": ["Hf", "Hf", "Hf", "Hf"], "nearest_dopant_A": 5.5, "nearest_vacancy_A": 3.6}]}, "non-polar orthorhombic (Pbcn)": {"search": "The last vacancy had 62 distinct sites, and r²SCAN+rVV10 refined 6.", "r²SCAN+rVV10": {"a_b_c_A": [5.652, 4.916, 5.18], "volume_per_cation_site_A3": 35.99, "by_element": {"Mg": {"coordination": 4.9, "bond_A": 2.035, "bader_charge_e": 1.76}, "Hf": {"coordination": 5.6, "bond_A": 2.076, "bader_charge_e": 2.65}, "O": {"coordination": 2.9, "bond_A": 2.076, "bader_charge_e": -1.38}}}, "r²SCAN": {"a_b_c_A": [5.706, 4.906, 5.209]}, "PBEsol": {"a_b_c_A": [5.661, 4.916, 5.18]}, "gap_eV": {"r²SCAN+rVV10": 1.82, "r²SCAN": 1.8, "PBEsol": 1.52, "HSE06": 2.39}, "last_filled_and_first_empty_levels'_shifts_from_the_polar_phase_eV": {"HSE06": [-0.1, -0.18]}, "lowest_sites_found": [{"what": "anion vacancy", "bonded_sites": ["Hf", "Hf", "Hf"], "nearest_dopant_A": 5.6, "nearest_vacancy_A": 4.2}, {"what": "anion vacancy", "bonded_sites": ["Hf", "Hf", "Hf"], "nearest_dopant_A": 5.7, "nearest_vacancy_A": 4.0}, {"what": "anion vacancy", "bonded_sites": ["Hf", "Hf", "Mg"], "nearest_dopant_A": 2.0, "nearest_vacancy_A": 4.0}]}}, "r²SCAN+rVV10_structure_of_the_polar_phase": {"cell_A": [[10.443, 0.0, 0.0], [0.0, 10.021, 0.0], [0.0, 0.0, 10.08]], "fractional_positions": {"Mg": "0.0288 0.0280 0.0125", "Hf": "0.0177 0.0092 0.4976; 0.9852 0.2400 0.2473; 0.9856 0.2388 0.7508; 0.0170 0.5109 0.0000; 0.0155 0.5083 0.4994; 0.9861 0.7448 0.2504; 0.9858 0.7316 0.7308; 0.2318 0.0103 0.2482; 0.2271 0.0081 0.7541; 0.2658 0.2402 0.9979; 0.2664 0.2405 0.4996; 0.2335 0.5097 0.2500; 0.2344 0.5075 0.7514; 0.2617 0.7478 0.9976; 0.2679 0.7430 0.5000; 0.5181 0.0092 0.9972; 0.5180 0.0106 0.4992; 0.4837 0.2418 0.2493; 0.4832 0.2387 0.7483; 0.5112 0.5055 0.0035; 0.5181 0.5084 0.4994; 0.4816 0.7431 0.2510; 0.4823 0.7427 0.7506; 0.7383 0.0115 0.2458; 0.7375 0.0084 0.7484; 0.7707 0.2362 0.9988; 0.7682 0.2416 0.4982; 0.7354 0.5054 0.2502; 0.7309 0.5043 0.7578; 0.7456 0.7313 0.0154; 0.7669 0.7424 0.4993", "O": "0.1367 0.1520 0.1286; 0.1183 0.1467 0.3759; 0.1319 0.1444 0.6243; 0.1237 0.1560 0.8730; 0.0646 0.4147 0.1810; 0.1848 0.4119 0.4312; 0.0636 0.4137 0.6827; 0.1852 0.4154 0.9350; 0.1327 0.6476 0.1239; 0.1175 0.6464 0.3749; 0.1363 0.6426 0.6227; 0.1108 0.6467 0.8727; 0.0663 0.9112 0.1876; 0.1866 0.9123 0.4318; 0.0652 0.9081 0.6759; 0.1682 0.9077 0.9272; 0.3855 0.1050 0.1232; 0.3687 0.1061 0.3731; 0.3829 0.1045 0.6235; 0.3687 0.1019 0.8740; 0.3191 0.3430 0.1801; 0.4348 0.3392 0.4322; 0.3153 0.3388 0.6817; 0.4349 0.3370 0.9293; 0.3862 0.6091 0.1259; 0.3672 0.6052 0.3759; 0.3865 0.6057 0.6256; 0.3620 0.6076 0.8760; 0.3171 0.8426 0.1783; 0.4355 0.8405 0.4304; 0.3161 0.8395 0.6820; 0.4314 0.8426 0.9283; 0.6325 0.1450 0.1236; 0.6190 0.1448 0.3723; 0.6339 0.1457 0.6238; 0.6191 0.1430 0.8732; 0.5664 0.4157 0.1840; 0.6830 0.4096 0.4315; 0.5657 0.4108 0.6833; 0.6843 0.4112 0.9349; 0.6178 0.6453 0.3695; 0.6412 0.6413 0.6272; 0.6084 0.6434 0.8836; 0.5743 0.9010 0.1701; 0.6858 0.9113 0.4276; 0.5691 0.9085 0.6782; 0.6924 0.9065 0.9280; 0.8830 0.1060 0.1233; 0.8689 0.1047 0.3731; 0.8831 0.1054 0.6226; 0.8686 0.1056 0.8711; 0.8167 0.3379 0.1802; 0.9347 0.3387 0.4296; 0.8177 0.3455 0.6765; 0.9302 0.3475 0.9258; 0.8773 0.6051 0.1230; 0.8668 0.6023 0.3821; 0.8641 0.6329 0.8704; 0.8175 0.8375 0.1756; 0.9339 0.8398 0.4294; 0.8214 0.8361 0.6815"}}, "notes_on_the_results": {"doubts": ["The cell that is listed as tetragonal is so only on average. It has distorted with the cell's own period, and only 36% of the Hf and Zr that could have eight bonds keep them. An undistorted tetragonal phase would lie higher.", "In LDA, the Pbcn phase relaxed to a structure nearer to the polar phase. It ended 0.08 Å rms from the pure polar phase, with 0 atoms over 0.7 Å from its sites, and 5% of the way to another variant of it."]}, "run_times": ["one phase's search with PET-MAD, and its r²SCAN+rVV10 relaxations in our DFT code, 5 runs (95 atoms): 520 to 981 s each on 4 vCPUs (AMD EPYC).", "one phase's search with PET-MAD, and its r²SCAN+rVV10 relaxations in our DFT code, 5 runs (95 atoms): 533 to 1,106 s each on 8 vCPUs (AMD EPYC).", "r²SCAN+rVV10 single points in our DFT code with a vacancy on each distinct site, and relaxations with steps from PET-MAD, 10 runs (93 to 94 atoms): 1,510 to 3,925 s each on 8 vCPUs (AMD EPYC, AMD EPYC 9755, Intel Xeon, Intel Xeon 6975P-C).", "tighter r²SCAN+rVV10 relaxations of the phases in our DFT code, 5 runs (93 atoms): 58 to 609 s each on 8 vCPUs (AMD EPYC 9755).", "r²SCAN+rVV10 single points in our DFT code, with a search for lower electronic states and Bader charges (93 atoms): 5,006 s on 8 vCPUs (AMD EPYC 9755).", "the phases, bands and saddle relaxed again in r²SCAN, in our DFT code, with steps from PET-MAD (93 atoms): 14,448 s on 8 vCPUs (AMD EPYC 9755).", "tighter r²SCAN relaxations of the phases in our DFT code (93 atoms): 499 s on 8 vCPUs (AMD EPYC 9755).", "r²SCAN single points in our DFT code, with a search for lower electronic states (93 atoms): 1,514 s on 8 vCPUs (AMD EPYC 9755).", "the phases, bands and saddle relaxed again in PBEsol, in our DFT code, with steps from PET-MAD (93 atoms): 5,040 s on 8 vCPUs (AMD EPYC).", "tighter PBEsol relaxations of the phases in our DFT code (93 atoms): 288 s on 8 vCPUs (AMD EPYC 9755).", "PBEsol single points in our DFT code, with a search for lower electronic states (93 atoms): 280 s on 8 vCPUs (AMD EPYC 9755).", "the phases, bands and saddle relaxed again in LDA, in our DFT code, with steps from PET-MAD (93 atoms): 5,788 s on 8 vCPUs (AMD EPYC 9755).", "tighter LDA relaxations of the phases in our DFT code (93 atoms): 232 s on 8 vCPUs (AMD EPYC 9755).", "LDA single points in our DFT code, with a search for lower electronic states (93 atoms): 193 s on 8 vCPUs (AMD EPYC 9755).", "HSE06 single points in our DFT code, with a search for lower electronic states (93 atoms): 135 s on one H100."]}